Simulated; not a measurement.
{"formula": "Li8NpTe6", "space_group": "R-3", "property": "orbital make-up of the electronic states", "method": {"name": "r²SCAN+rVV10, with Löwdin's projections of the states", "program": "our DFT code", "known_error": "In our tests on 61 crystals, our DFT code and VASP agreed within 0.05 eV on a centre and 1 point on a share nine times in ten, but another choice of orbitals often changes a share by 10 to 60% of itself, and typically moves a centre by 0.1 eV, or by 0.3 for an early metal's d and 0.7 for a metal's p."}, "notes": ["Our DFT code projects the states on free atoms' orbitals, made orthogonal by Löwdin's method, and our own script averages over energy, so counts and shares are approximate.", "A shell's centre is the mean energy of the middle 80% of its filled states, over all its element's atoms, and its marks are the means around their 10% and 90% points. Its count includes its share of the bonds, so a formally empty shell has one too.", "Energies are from the valence-band top, and states are counted down to −12 eV, or −17 for Np 6d, Te 5s and Te 5p. A shell may have gaps between its marks, so its centre is a mean and needn't be a level. Weight in a distant band can pull a mark far out, and the centre too.", "In reality the 5f states of Np are much changed by spin–orbit coupling and by correlation, which are left out, so their figures are only a rough guide.", "The shares of the highest filled and the lowest empty state are means over any states that are degenerate with them. Those within 0.3 eV can differ, since a flatter band nearby can outweigh that state.", "The rest of the states lies in shells that aren't named, such as most elements' outer s, or in no orbital, as between the atoms. Most metals' empty p shells aren't projected on, so their neighbours' counts and shares take in part of that weight.", "The d shell of Np is wide enough to take in part of the neighbours' states, so its weight in the filled states can be too high.", "These states are calculated without spin–orbit coupling, which would split Te 5p.", "The remaining notes are on the crystal's structure and ground state.", "A partly filled 5f shell has several states in r²SCAN, and a calculation can end in one that is up to 0.1 eV per atom above the lowest, with another gap and another ranking of the magnetic orders.", "The ground state's moments on neptunium are the spins alone, without the orbital moments that spin–orbit coupling brings. The real moments on neptunium, and their order, may be quite different, or they may vanish.", "With moments on an open 5f shell, the gap in r²SCAN+rVV10 was typically one to two thirds of HSE06's in our tests, both without spin–orbit coupling, which may narrow them.", "With spin–orbit coupling a gap in r²SCAN+rVV10 is usually too narrow, so it needn't be nearer the real one than the gap without.", "r²SCAN+rVV10 can choose the wrong magnetic order, or give one to a crystal that really has none."], "caution": "The crystal's structure or ground state is in some doubt; see the notes after the results.", "structure": {"cell": {"a": 7.734, "c": 21.604}, "sites": [["Li", "6c", 0, 0, 0.3343], ["Li", "18f", 0.0043, 0.3277, 0.2096], ["Np", "3a", 0, 0, 0], ["Te", "18f", 0.0041, 0.3288, 0.0794]], "relaxed_in": "r²SCAN+rVV10", "starting_structure": "a calculated one from the Alexandria database"}, "values": {"filled_shells": {"Np 6d": {"electrons_per_atom": 2.4, "centre_eV": null, "lower_mark_eV": null, "upper_mark_eV": -0.9}, "Np 5f": {"electrons_per_atom": 4.0, "centre_eV": -0.75, "lower_mark_eV": -1.4, "upper_mark_eV": -0.2}, "Te 5s": {"electrons_per_atom": 1.7, "centre_eV": -9.78, "lower_mark_eV": -10.1, "upper_mark_eV": -9.2}, "Te 5p": {"electrons_per_atom": 5.0, "centre_eV": -1.33, "lower_mark_eV": -2.6, "upper_mark_eV": -0.3}}, "shares_within_0.3_eV_of_the_valence_band_top_percent": {"Te 5p": 80, "Np 5f": 16, "Np 6d": 1, "the rest": 3}, "shares_within_0.3_eV_of_the_conduction_band_bottom_percent": {"Np 5f": 76, "Te 5p": 20, "Te 5s": 1, "the rest": 3}, "shares_of_the_highest_filled_state_percent": {"Te 5p": 76, "Np 5f": 22, "the rest": 2}, "shares_of_the_lowest_empty_state_percent": {"Np 5f": 82, "Te 5p": 14, "the rest": 3}}, "ground_state": {"method": "r²SCAN+rVV10", "program": "our DFT code", "energy_above_hull_meV_per_atom": 43, "magnetic_order": "antiferromagnetic"}, "notes_on_the_results": {"notes": ["Part of Np 6d lies far down, among the s bands, which pull its lower mark down to −9.8 eV, and can pull its centre too, which comes out at −2.75 eV, so neither is given as a value.", "The remaining notes are on the crystal's structure and ground state.", "The ground state's band edges weren't searched for again with spin–orbit coupling, so its gap with that may be too wide."]}, "run_times": {"this_property": ["Our DFT code, r²SCAN+rVV10 single point with density of states (30 atoms, 36 k-points, 245-point k-mesh for the density of states, spin-polarised): 4.3 min on 16 vCPUs (AMD EPYC)."]}}